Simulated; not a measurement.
{"formula": "AgMg2GaS4", "space_group": "I-42m", "property": "point defect", "of": {"defect": "Si on Ga's site"}, "method": {"name": "HSE06 supercell at one k-point, with the atoms held where r²SCAN left them after a search in PBEsol, and corrected for its size", "program": "VASP 6.6.1, with our DFT code for the band gap and the permittivities, and pydefect 0.10.1 for the correction", "known_error": "Twenty donors' levels were 0.13 eV from measured ones on average, but the eight deeper than 0.1 eV were 0.3 off and the worst 1.2."}, "notes": ["Charges from +1 to −1 were calculated, in a supercell of 48 atoms whose images lie 10.5 Å apart. There, at one mean-value k-point, away from Γ, VASP relaxed eleven defect structures with PBEsol, and then, with r²SCAN, the best at each charge that the defect held. A relaxation stops, often at its first step in the second functional, once it is predicted to gain under 4 meV more in the first or 8 meV in the second, and that gain is counted. One that runs out of steps may have up to 50 meV left. The size correction (after Kumagai and Oba) uses a static permittivity of 7.3.", "Only the nearest neighbours are listed, so longer bonds may be left out.", "The remaining notes are on the crystal's structure and ground state.", "r²SCAN puts Cu's and Ag's filled d levels too high, so such a compound's gap is typically 0.6 to 1.1 eV too narrow, and can close."], "caution": "Some of these results are doubtful; see the notes after them.", "values": {"host_band_gap_eV": 3.27, "stable_charges": [1, -1], "further_charges_may_be_stable": true, "transition_levels": [{"charges": "+1/-1", "above_valence_band_eV": 3.13, "below_conduction_band_eV": 0.14}]}, "structure": {"cell": {"a": 5.737, "c": 10.749}, "sites": [["Ag", "2a", 0, 0, 0], ["Mg", "4d", 0, 0.5, 0.25], ["Ga", "2b", 0, 0, 0.5], ["S", "8i", 0.2285, 0.2285, 0.3763]], "relaxed_in": "r²SCAN", "starting_structure": "a calculated one from the Alexandria database"}, "ground_state": {"method": "r²SCAN", "program": "our DFT code", "energy_above_hull_meV_per_atom": 12, "magnetic_order": "none"}, "notes_on_the_results": {"notes": ["VASP then ran HSE06 on four of the defect's structures and on the perfect cell, with the atoms held. Those are the states that were stable in r²SCAN or might become so, and the hybrid hasn't tested any other charge. The valence-band top is the perfect cell's highest level, moved by r²SCAN's step from its k-point to the true top, and the gap of 3.3 eV is HSE06's by our DFT code.", "As the Fermi level rises through the gap, the defect's charge goes from +1 to −1. (+1/−1) lies 3.13 eV above the valence-band top and 0.14 eV below the conduction-band bottom. It takes more than one electron at once, but there the charge 0 lies 0.07 eV higher by a hydrogen-like estimate, so near that a negative U isn't shown.", "Counting from the valence-band top, the study from r²SCAN's energies, in the same gap, has (+1/0) at 2.99 eV; (0/−1) at 3.17 eV. That study's energy at a charge of 0 isn't plain r²SCAN's, whose self-interaction tends to spread a carrier. The trapped electron's energy is taken from its orbital, as calculated in the same structure without that carrier. Not all of that study's levels are settled.", "At a charge of +1, it has 4 S at 2.14 Å, where Ga had 4 S at 2.28 Å. At a charge of −1, it has 3 S at 2.24 Å, where Ga had 4 S at 2.28 Å (of which 1 S is now 3.67 Å away), and lies 1.4 Å off the site.", "A charge of 0 came out stable in r²SCAN, and here its energy is only an estimate, so the level that skips it may be false.", "HSE06 often makes so wide a gap too narrow, by a few tenths of an eV or, in the widest, by over 2 eV, so levels may lie further from one edge or both than is given, and one just inside the true gap may be missed."]}, "run_times": {"this_property": ["Our DFT code, r²SCAN single point (8 atoms, 75 k-points): 8 s on 4 vCPUs (Intel Xeon Platinum 8488C).", "Our DFT code, HSE06 single point with band energies (8 atoms, 75 k-points, bands at 1 k-point): 30 s on 16 vCPUs (AMD EPYC).", "Our DFT code, r²SCAN single point with band energies (8 atoms, 5×5×5 k-mesh, bands at 4 k-points): 5 s on 4 vCPUs (Intel Xeon 6975P-C).", "Our DFT code, r²SCAN DFPT Γ-point phonons, permittivity and Born charges with their ground state (8 atoms, 5×5×5 k-mesh, further k-points of its own for the field's response): 43 s on 4 vCPUs (AMD EPYC 9R45).", "pydefect, finite-size charge corrections, 20 runs: 2 to 4 s each on 4 vCPUs, summing to 50 s.", "Its runs, timed or not, include those on the perfect crystal, and the semilocal search for the defect's structures."]}}